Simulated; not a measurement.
{"material": "amorphous SiO₂/largely crystalline HfO₂ with an oxide layer of 75% Ti and 25% W", "family": "dipole layers between amorphous silica and largely crystalline hafnia", "design": {"dopant": "W", "codopant": "Ti", "share": 75}, "added_cations_1e14_per_cm2": {"Ti": 5.44, "W": 1.81}, "method": "Learned potentials made this structure. NEP89 quenched the two films, and PET-MAD relaxed them, and then, with every mass set to 25 u, melted the middle of the stack at 5000 K, held it at 3200 K for 4.5 ps, cooled it to 1400 K in 9 ps and then to 100 K, and relaxed it. r²SCAN at 500 eV (PAW, Γ point, dipole correction) then relaxed it for up to 12 steps, towards 0.12 eV/Å. Atoms tagged 0 stayed where the potentials put them, and those tagged 2 moved as one body. The undoped stacks' and crystalline oxides' values were calculated beforehand in the DFT code, with the same PAW files. A threshold shift is the vacuum step of a blank, which is the same stack with a layer of HfO₂, less this stack's.", "check_against_measurements": "This method missed its check: for six elements, differences between mean shifts were 0.32 V off, where 0.25 was allowed and predicting no change gives 0.44. That supports a large change's direction, and not its size. The other quantities are unchecked. Measured with Ti alone, in other stacks: about +0.25 V for 1 nm of its oxide (Maeng et al., Applied Physics Letters 96, 082905, 2010). No measured shift was compared for W.", "limits": "There is no silicon channel, gate metal or fixed charge, and the layer was put at the interface by hand. The potentials have no explicit long-range electrostatics. PET-MAD's energies favour large dipoles more than r²SCAN's do, so it probably exaggerates differences between layers. The slab's free faces can set its gap. The melt's height is fixed by an assumed volume for each oxide, which the added thickness mostly repeats.", "note": "This is one small glass. Its step scatters from glass to glass by 0.6 to 1.2 V, depending on the layer, so only the mean of many is a prediction. A state's shares are as the DFT code divides it among the atoms, and another division would give other shares.", "zero_of_the_shifts": "The blank only adds HfO₂ to HfO₂, which should shift nothing, yet its vacuum step lies 0.26 ± 0.05 V from that of the stack with no layer, for an unknown cause. So the zero of these shifts is unsure by about that much, and those from the blank were mostly more negative than the measured ones. This layer's mean shift is negative from the blank and positive from the stack with no layer, so the calculation doesn't show which way it moves a threshold.", "threshold_shift_of_all_cells_V": {"mean": -0.244, "standard_error": 0.078, "cells": 125, "mean_from_the_stack_with_no_layer": 0.011}, "r2SCAN": {"vacuum_step_hafnia_less_silica_eV": -1.103, "slab_gap_eV": 2.738, "highest_filled_state_shares": {"Si": 0.0, "O": 0.96, "Hf": 0.04, "W": 0.0, "Ti": 0.0}, "lowest_empty_state_shares": {"Si": 0.01, "O": 0.22, "Hf": 0.04, "W": 0.02, "Ti": 0.71}, "threshold_shift_V": -0.513, "largest_force_left_eV_per_angstrom": 1.161, "dopants": {"Ti": {"effective_coordination_number": 3.96, "oxygen_bond_angstrom": 1.857, "share_of_its_oxygens_on_Si": 0.41, "share_of_its_oxygens_on_Hf": 0.5}, "W": {"effective_coordination_number": 3.94, "oxygen_bond_angstrom": 1.795, "share_of_its_oxygens_on_Si": 0.25, "share_of_its_oxygens_on_Hf": 0.25}}, "Si_O_Si_bridges": 41, "oxygens_on_one_Si": 15, "O_O_bonds": 0}, "structure_from_the_learned_potentials": {"cell_angstrom": [10.5, 10.5, 29.0], "elements": "Si O Si O O O O O O Si O O O O Si Si O Si O Si O O O O Si O Si Si O O Si O O Si Si Si O O O Si O Si O O O Si Si Si Si O O O O O O O O O O O Si Si O O Si O O Si O O O O Hf O O O O O O O O O O O Hf Hf Hf O Hf O O O O O Hf Hf O O Hf O Hf O O O Hf O O O O Hf Hf O O Hf O O O O Hf Hf O O Hf Hf O O Hf O O Hf O O O Hf Hf O O O Hf O Hf O Hf O O O W O Ti Ti O Ti O O O O W O Ti Ti O O O O O O O Ti O O", "tags": "11101010110010101110000110000110000010011010110111100110111000100001110011112122211211121222111221212222121122212221211121121112211112211221222211111111111111111111111111", "positions_angstrom": [[6.692, 9.05, 10.633], [0.003, 1.236, 10.283], [2.602, 8.389, 11.633], [9.895, 1.526, 6.024], [3.839, 1.501, 12.159], [2.95, 8.216, 5.302], [5.822, 9.975, 11.605], [3.954, 6.67, 8.727], [9.727, 3.245, 11.91], [10.032, 1.655, 11.787], [7.539, 0.433, 5.255], [5.524, 9.154, 5.227], [1.525, 7.158, 11.509], [8.316, 4.594, 7.667], [8.605, 0.192, 13.804], [4.426, 3.384, 8.55], [1.32, 0.039, 15.106], [7.219, 4.524, 8.831], [2.225, 2.558, 10.213], [0.412, 2.685, 6.567], [1.203, 8.597, 7.213], [1.874, 0.763, 8.191], [1.94, 2.366, 6.151], [7.306, 6.004, 9.543], [7.992, 6.37, 10.947], [10.326, 4.081, 6.002], [7.068, 9.426, 5.697], [8.041, 10.284, 8.297], [0.317, 2.795, 8.196], [5.673, 8.344, 9.629], [0.858, 10.277, 13.564], [9.375, 7.399, 7.247], [2.1, 6.208, 6.796], [9.219, 7.242, 5.63], [4.06, 9.236, 5.956], [2.875, 1.327, 7.001], [1.389, 4.048, 18.0], [3.12, 4.274, 8.221], [8.546, 5.795, 5.305], [0.728, 4.248, 16.563], [6.345, 2.241, 12.513], [1.636, 7.568, 6.023], [3.883, 7.974, 12.507], [5.764, 4.244, 8.196], [7.347, 3.479, 10.05], [3.429, 2.883, 11.352], [8.265, 1.59, 6.132], [4.213, 8.249, 8.994], [0.506, 6.766, 10.327], [4.673, 2.85, 10.077], [7.681, 10.045, 9.825], [0.289, 7.352, 5.097], [3.415, 0.221, 5.958], [9.627, 6.122, 10.961], [3.102, 8.781, 10.097], [9.588, 9.929, 7.961], [0.162, 5.32, 13.528], [0.659, 1.247, 12.883], [8.699, 0.896, 12.329], [7.849, 1.303, 7.711], [10.303, 8.498, 8.011], [2.657, 5.803, 8.271], [1.37, 5.868, 9.29], [7.112, 9.356, 7.329], [8.732, 4.411, 6.124], [4.313, 8.902, 7.508], [8.168, 8.371, 5.096], [1.13, 1.833, 9.253], [1.794, 9.515, 12.486], [10.49, 8.088, 9.553], [4.19, 2.051, 7.647], [7.878, 3.098, 5.631], [10.268, 0.081, 16.756], [4.566, 10.111, 14.2], [9.774, 6.715, 18.594], [7.485, 5.259, 12.083], [0.825, 4.252, 23.903], [3.036, 5.792, 14.042], [4.327, 4.253, 23.903], [0.826, 9.502, 23.904], [9.578, 1.843, 21.894], [3.636, 2.623, 18.982], [0.809, 0.819, 20.259], [7.827, 9.501, 23.903], [6.075, 10.073, 19.648], [2.79, 9.794, 16.507], [6.18, 6.78, 19.729], [4.328, 9.501, 23.904], [3.152, 4.595, 18.746], [6.077, 9.818, 22.084], [6.075, 1.845, 21.894], [9.578, 9.818, 22.083], [1.631, 3.564, 15.332], [2.85, 9.514, 18.572], [2.576, 0.917, 19.325], [2.576, 8.351, 23.474], [4.323, 7.061, 23.841], [0.975, 8.355, 20.12], [9.578, 3.102, 23.476], [9.475, 3.343, 19.468], [4.327, 5.686, 22.374], [7.829, 4.252, 23.904], [7.829, 7.06, 23.844], [4.328, 1.811, 23.851], [9.54, 8.314, 19.891], [2.576, 4.57, 22.085], [6.892, 3.346, 17.668], [4.885, 8.357, 19.732], [9.578, 4.566, 22.081], [6.077, 3.101, 23.477], [9.578, 8.35, 23.475], [6.191, 1.95, 15.643], [0.827, 7.06, 23.848], [4.328, 0.439, 22.378], [2.571, 7.097, 21.89], [8.158, 6.361, 15.693], [0.828, 1.811, 23.85], [0.703, 8.699, 16.881], [5.881, 10.417, 15.888], [2.876, 7.86, 19.86], [2.579, 1.849, 21.896], [6.233, 6.555, 17.735], [9.452, 1.352, 19.593], [2.577, 3.103, 23.478], [0.813, 5.404, 20.326], [7.43, 8.411, 19.751], [5.125, 2.548, 17.339], [6.078, 4.569, 22.086], [6.078, 7.094, 21.892], [8.104, 2.728, 16.231], [7.892, 5.713, 20.269], [4.268, 5.834, 20.114], [9.048, 1.49, 17.609], [7.828, 0.436, 22.376], [0.826, 5.688, 22.374], [1.388, 0.85, 17.565], [8.282, 3.642, 14.31], [7.827, 1.81, 23.846], [0.828, 0.438, 22.377], [4.331, 0.381, 20.287], [7.829, 5.685, 22.374], [9.58, 7.094, 21.892], [6.077, 8.351, 23.474], [2.578, 9.822, 22.087], [0.839, 5.849, 16.165], [9.844, 9.588, 13.726], [1.804, 4.627, 13.827], [5.675, 7.029, 14.718], [5.336, 0.675, 12.812], [0.781, 7.046, 17.491], [9.634, 9.861, 18.671], [4.141, 8.168, 14.329], [2.427, 6.664, 18.316], [4.688, 8.827, 16.368], [9.043, 0.989, 15.197], [7.589, 7.884, 11.345], [6.774, 7.257, 16.14], [7.778, 0.546, 20.3], [6.155, 3.642, 11.498], [9.651, 5.017, 19.829], [3.973, 0.914, 16.578], [7.393, 8.956, 16.344], [2.202, 3.553, 12.467], [9.721, 3.838, 16.525], [4.459, 4.136, 11.934], [6.086, 0.501, 17.938], [2.606, 8.252, 15.096], [9.015, 4.468, 13.016], [4.242, 4.357, 17.207], [7.044, 10.357, 14.035]]}, "structure_after_r2SCAN": {"cell_angstrom": [10.5, 10.5, 29.0], "elements": "Si O Si O O O O O O Si O O O O Si Si O Si O Si O O O O Si O Si Si O O Si O O Si Si Si O O O Si O Si O O O Si Si Si Si O O O O O O O O O O O Si Si O O Si O O Si O O O O Hf O O O O O O O O O O O Hf Hf Hf O Hf O O O O O Hf Hf O O Hf O Hf O O O Hf O O O O Hf Hf O O Hf O O O O Hf Hf O O Hf Hf O O Hf O O Hf O O O Hf Hf O O O Hf O Hf O Hf O O O W O Ti Ti O Ti O O O O W O Ti Ti O O O O O O O Ti O O", "tags": "11101010110010101110000110000110000010011010110111100110111000100001110011112122211211121222111221212222121122212221211121121112211112211221222211111111111111111111111111", "positions_angstrom": [[6.724, 9.019, 10.641], [0.029, 1.247, 10.25], [2.743, 8.378, 11.596], [9.895, 1.526, 6.024], [3.884, 1.463, 12.127], [2.95, 8.216, 5.302], [5.838, 9.902, 11.646], [3.954, 6.67, 8.727], [9.833, 3.348, 11.833], [10.12, 1.758, 11.733], [7.539, 0.433, 5.255], [5.524, 9.154, 5.227], [1.633, 7.183, 11.486], [8.316, 4.594, 7.667], [8.811, 0.197, 13.727], [4.426, 3.384, 8.55], [1.748, 0.013, 14.816], [7.226, 4.493, 8.834], [2.255, 2.578, 10.194], [0.412, 2.685, 6.567], [1.203, 8.597, 7.213], [1.874, 0.763, 8.191], [1.94, 2.366, 6.151], [7.33, 5.95, 9.59], [8.043, 6.338, 10.975], [10.326, 4.081, 6.002], [7.068, 9.426, 5.697], [8.041, 10.284, 8.297], [0.317, 2.795, 8.196], [5.749, 8.29, 9.608], [1.07, 10.362, 13.357], [9.375, 7.399, 7.247], [2.1, 6.208, 6.796], [9.219, 7.242, 5.63], [4.06, 9.236, 5.956], [2.875, 1.327, 7.001], [1.718, 4.211, 17.851], [3.12, 4.274, 8.221], [8.546, 5.795, 5.305], [0.957, 4.285, 16.443], [6.381, 2.182, 12.549], [1.636, 7.568, 6.023], [3.97, 7.992, 12.574], [5.764, 4.244, 8.196], [7.377, 3.434, 10.04], [3.478, 2.86, 11.327], [8.265, 1.59, 6.132], [4.286, 8.229, 8.972], [0.563, 6.799, 10.339], [4.7, 2.827, 10.06], [7.684, 10.042, 9.831], [0.289, 7.352, 5.097], [3.415, 0.221, 5.958], [9.683, 6.149, 10.972], [3.228, 8.787, 10.084], [9.588, 9.929, 7.961], [0.403, 5.375, 13.293], [0.791, 1.348, 12.784], [8.818, 0.994, 12.313], [7.849, 1.303, 7.711], [10.303, 8.498, 8.011], [2.657, 5.803, 8.271], [1.379, 5.87, 9.295], [7.112, 9.356, 7.329], [8.732, 4.411, 6.124], [4.313, 8.902, 7.508], [8.168, 8.371, 5.096], [1.158, 1.849, 9.237], [1.956, 9.602, 12.28], [10.521, 8.106, 9.555], [4.19, 2.051, 7.647], [7.878, 3.098, 5.631], [10.831, 0.087, 16.517], [4.582, 10.193, 14.332], [10.965, 6.756, 18.081], [7.58, 5.215, 12.12], [1.824, 4.147, 23.557], [3.303, 5.618, 13.916], [5.326, 4.147, 23.557], [1.825, 9.396, 23.558], [10.577, 1.738, 21.548], [4.254, 2.76, 18.861], [1.824, 0.729, 19.916], [8.826, 9.395, 23.557], [7.075, 9.937, 19.374], [3.34, 9.951, 16.184], [7.121, 6.661, 19.36], [5.327, 9.396, 23.557], [3.574, 4.666, 18.761], [7.076, 9.713, 21.738], [7.074, 1.74, 21.548], [10.577, 9.712, 21.737], [1.553, 3.314, 15.232], [3.607, 9.395, 18.194], [3.564, 0.84, 18.924], [3.575, 8.245, 23.128], [5.322, 6.956, 23.495], [1.882, 8.367, 19.969], [10.577, 2.996, 23.13], [10.294, 3.239, 19.39], [5.326, 5.581, 22.027], [8.828, 4.146, 23.558], [8.828, 6.954, 23.498], [5.327, 1.706, 23.504], [10.516, 8.127, 19.5], [3.576, 4.465, 21.739], [7.325, 3.386, 17.678], [5.828, 8.244, 19.382], [10.577, 4.46, 21.735], [7.076, 2.995, 23.131], [10.577, 8.245, 23.129], [6.638, 2.034, 15.579], [1.826, 6.954, 23.502], [5.327, 0.334, 22.032], [3.57, 6.991, 21.544], [8.666, 6.326, 14.876], [1.827, 1.705, 23.503], [1.308, 8.801, 16.588], [6.52, 10.435, 15.846], [3.759, 7.882, 19.536], [3.578, 1.743, 21.549], [7.153, 6.468, 17.325], [10.446, 1.257, 19.397], [3.576, 2.997, 23.132], [1.888, 5.304, 19.952], [8.375, 8.282, 19.411], [5.544, 2.838, 17.141], [7.077, 4.463, 21.739], [7.077, 6.989, 21.546], [8.596, 2.73, 16.295], [9.031, 5.719, 19.816], [5.174, 5.727, 19.773], [9.927, 1.652, 17.436], [8.827, 0.331, 22.03], [1.826, 5.582, 22.028], [2.084, 0.794, 17.222], [8.752, 3.595, 14.376], [8.826, 1.704, 23.5], [1.828, 0.333, 22.031], [5.279, 0.297, 19.886], [8.828, 5.58, 22.028], [10.579, 6.988, 21.546], [7.076, 8.246, 23.128], [3.577, 9.717, 21.74], [1.403, 5.707, 15.677], [10.09, 9.645, 13.601], [1.938, 4.597, 13.842], [6.092, 6.964, 14.409], [5.34, 0.655, 12.815], [1.858, 7.122, 16.82], [10.447, 9.824, 18.41], [4.563, 8.061, 14.338], [3.238, 6.695, 18.012], [5.417, 8.788, 16.086], [9.242, 0.928, 15.155], [7.627, 7.858, 11.358], [7.409, 7.216, 15.679], [8.738, 0.454, 20.0], [6.233, 3.604, 11.516], [10.711, 4.912, 19.175], [4.643, 0.902, 16.919], [8.109, 8.849, 15.925], [2.307, 3.496, 12.485], [9.885, 4.288, 16.785], [4.547, 4.111, 11.904], [7.235, 0.268, 17.642], [3.165, 7.888, 15.426], [9.211, 4.556, 13.034], [4.504, 4.477, 16.998], [7.258, 10.274, 13.904]]}, "run_times": ["melt and quench of 2 cells with the learned potential PET-MAD, 64 runs (170 atoms): 3,708 to 6,446 s each on 4 vCPUs (AMD EPYC).", "r²SCAN relaxation, 128 runs (170 atoms): 111 to 1,023 s each on 16 vCPUs (AMD EPYC, Intel Xeon).", "HSE06 single point, 4 runs (170 atoms): 633 to 946 s each on 16 vCPUs (AMD EPYC, Intel Xeon)."]}